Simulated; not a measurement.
{"formula": "Sc3MgRu4", "space_group": "R-3m", "property": "relaxed structure and formation energy", "method": {"name": "r²SCAN", "program": "dft", "known_error": "On alloys and other crystals with few anions or none in our tests, it missed measured formation enthalpies by 0.05 eV per atom and volumes by 1.5% on average. Its competing phases and elements may have used any of our builds. Put on one zero, their energies agreed within 0.13 meV per atom in nine of ten, but about one magnetic run in fifty ended in another state."}, "notes": ["A learned potential took the relaxation's first steps, and DFT finished it. No distortion of lower symmetry was looked for, except any that an order of spins or orbitals brings, so the crystal may be unstable against one.", "The hull is built from a list of measured and predicted phases of these elements, in the same method. Most of those were relaxed by a learned potential and then loosely by DFT, which in a few left the potential's cell as it was.", "In our tests the cohesive energies of 22 transition metals missed by 0.4 eV per atom on average, and a compound carries its elements' errors in proportion.", "The states at the Fermi level are averaged over about 0.1 eV.", "A label such as Sc1 counts that element's sites, in the structure's order.", "The formation energy is relative to hcp Sc (ferromagnetic in r²SCAN, unlike the real metal; the moments lower that metal by about 40 meV per Sc atom), hcp Mg and hcp Ru.", "Our list of phases has no other structure of this formula, so none was compared."], "values": {"formation_energy_eV_per_atom": -0.364, "energy_above_hull_meV_per_atom": 88, "cohesive_energy_eV_per_atom": 5.24, "band_gap_eV": 0.0, "states_at_fermi_level_per_eV_per_atom": 0.86, "unenhanced_sommerfeld_coefficient_mJ_per_K2_per_mol_of_atoms": 2.02, "density_g_per_cm3": 7.33, "volume_Å3_per_atom": 15.95, "magnetic_order": "none", "dimensions_of_bonding": 3, "is_polar": false, "nearest_neighbours_Å": {"Sc–Ru": 2.69, "Mg–Ru": 2.74}, "neighbours": {"Sc1": "8 Ru (2 at 2.74 and 6 at 2.75 Å) and 6 Sc at 3.20 Å", "Sc2": "8 Ru at 2.69 to 2.79 Å, 3 Mg at 3.15 Å and 3 Sc at 3.20 Å", "Mg": "8 Ru (2 at 2.74 and 6 at 2.75 Å) and 6 Sc at 3.15 Å", "Ru1": "5 Sc (1 at 2.69, 3 at 2.73 and 1 at 2.74 Å), 3 Mg at 2.75 Å and 6 Ru at 3.17 Å", "Ru2": "1 Mg at 2.74 Å, 7 Sc (3 at 2.75, 3 at 2.76 and 1 at 2.79 Å) and 6 Ru at 3.17 Å"}, "lowest_mixture_of_other_formulas": [{"formula": "ScRu", "space_group": "Pm-3m", "share_of_atoms": 0.667, "formation_energy_eV_per_atom": -0.559, "structure_is_from": "the Materials Project"}, {"formula": "Mg3Ru2", "space_group": "P4_132", "share_of_atoms": 0.208, "formation_energy_eV_per_atom": -0.138, "structure_is_from": "the Materials Project"}, {"formula": "ScRu2", "space_group": "P6_3/mmc", "share_of_atoms": 0.125, "formation_energy_eV_per_atom": -0.404, "structure_is_from": "the Materials Project"}], "energy_above_that_mixture_meV_per_atom": 88}, "structure": {"cell": {"a": 4.49, "c": 21.923}, "sites": [["Sc", "3a", 0, 0, 0], ["Sc", "6c", 0, 0, 0.2479], ["Mg", "3b", 0, 0, 0.5], ["Ru", "6c", 0, 0, 0.125], ["Ru", "6c", 0, 0, 0.375]], "relaxed_in": "r²SCAN", "before_relaxation": {"source": "a calculated one from the Alexandria database", "space_group": "R-3m", "cell": {"a": 4.519, "c": 22.068}, "sites": [["Sc", "3a", 0, 0, 0], ["Sc", "6c", 0, 0, 0.248], ["Mg", "3b", 0, 0, 0.5], ["Ru", "6c", 0, 0, 0.1245], ["Ru", "6c", 0, 0, 0.3752]]}}, "notes_on_the_results": {"notes": ["No lower state came from starting with parallel or opposed spins."]}, "run_times": {"relaxation_and_ground_state": ["The learned potential PET-MAD, first guess at the structure, which DFT may not use (8 atoms): 10 s on 4 vCPUs (AMD EPYC).", "r²SCAN single point, 19 runs: from 8 s (8 atoms, 256 k-points, light settings) to 45 s (16 atoms, 128 k-points, spin-polarised, light settings) on 4 vCPUs (Intel Xeon), summing to 6.8 min.", "r²SCAN relaxation (8 atoms, 338 k-points, 5 steps): 24 s on 4 vCPUs (Intel Xeon).", "r²SCAN single point with band energies (8 atoms, 392 k-points, bands at 180 k-points): 11 s on 16 vCPUs (Intel Xeon).", "Together these used 33 vCPU-minutes."]}}